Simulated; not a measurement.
{"material": "Au(111) on VSi₂(0001) (C40 structure)", "family": "metal films on silicides and a germanide", "design": {"metal": "Au(111)", "substrate": "VSi2(0001)"}, "interface": "Au(111) on VSi₂(0001) (C40 structure)", "metal_structure": "fcc", "model": "A clean film on a clean face, at 0 K. It is strained to a common cell with at least six of its atoms to a layer, and never to a smaller one or a multiple of that, even where the two lattices match, so it usually meets the face at many different sites. The work of adhesion is the work to part them, or twice the metal's surface energy if that is less. The contact angle follows from it by the Young–Dupré equation.", "method": "r²SCAN+rVV10 with PAW at 450 eV, in the DFT code. The learned potential PET-MAD searched for the face's reconstruction and the film's placing, and DFT relaxed the lowest that it found, with the ceramic's lower half held and the film's outer layers rigid. There is no dipole correction. Each material's crystal and surface energy, and an insulator's band edges, were calculated once beforehand, and aren't among this design's timed runs.", "check_against_measurements": {"summary": "No measurement of wetting was found for these crystals, so the values are unchecked. On insulating oxides and halides, the same method's changes were 0.73 J/m² off, against 0.84 for predicting none.", "properties": {}}, "work_of_adhesion_J_per_m2": 2.45, "work_to_part_J_per_m2": 2.54, "work_to_part_before_sides_relax_J_per_m2": 2.79, "work_to_part_by_PET_MAD_J_per_m2": 2.16, "contact_angle_degrees": 0, "metal_surface_energy_J_per_m2": 1.22, "ceramic_surface_energy_mean_of_both_faces_J_per_m2": 2.53, "first_layer_above_highest_ceramic_atom_angstrom": 2.2, "first_layer_to_nearest_ceramic_atom": {"Au–V": {"least_angstrom": 2.57, "mean_angstrom": 2.79}, "Au–Si": {"least_angstrom": 2.53, "mean_angstrom": 2.72}}, "in_the_top_angstrom_of_a_cell_of_the_bare_face": "2 Si and 1 V", "area_angstrom2": 53.1, "film_principal_strains": [0.021, 0.021], "angle_as_laid_between_film_shortest_in_plane_bond_and_face_shortest_repeat_degrees": 10.9, "k_mesh": [4, 4, 1], "crystals": ["VSi₂ is indexed in P6422, with a = 4.522 Å, c = 6.320 Å, as DFT relaxed it. It started from the Crystallography Open Database's entry 1532198, which PET-MAD relaxed first."], "structure_relaxed_by_PET_MAD": {"cell_angstrom": [[0.0, -7.832, 0.0], [6.783, -3.916, 0.0], [0.0, 0.0, 31.049]], "elements": ["V", "V", "V", "Si", "Si", "Si", "Si", "Si", "Si", "V", "V", "V", "Si", "Si", "Si", "Si", "Si", "Si", "V", "V", "V", "Si", "Si", "Si", "Si", "Si", "Si", "V", "V", "V", "Si", "Si", "Si", "Si", "Si", "Si", "V", "V", "V", "Si", "Si", "Si", "Si", "Si", "Si", "V", "V", "V", "Si", "Si", "Si", "Si", "Si", "Si", "Au", "Au", "Au", "Au", "Au", "Au", "Au", "Au", "Au", "Au", "Au", "Au", "Au", "Au", "Au", "Au", "Au", "Au", "Au", "Au", "Au", "Au", "Au", "Au", "Au", "Au", "Au", "Au"], "positions_angstrom": [[2.263, -7.831, 5.642], [0.002, -3.915, 5.642], [4.524, -3.915, 5.642], [6.766, -10.419, 5.501], [4.505, -6.503, 5.501], [2.244, -2.587, 5.501], [2.283, -5.244, 5.5], [0.022, -1.327, 5.5], [4.544, -9.16, 5.5], [3.393, -5.874, 7.688], [1.132, -1.958, 7.688], [5.654, -9.79, 7.688], [1.168, -4.554, 7.658], [5.69, -4.554, 7.658], [3.429, -8.47, 7.658], [1.096, -7.194, 7.658], [5.618, -7.194, 7.658], [3.357, -3.278, 7.658], [1.13, -5.874, 9.778], [5.652, -5.874, 9.778], [3.391, -1.958, 9.778], [3.417, -7.194, 9.778], [1.156, -3.278, 9.778], [5.678, -3.278, 9.778], [5.627, -8.47, 9.778], [3.366, -4.554, 9.778], [1.105, -0.638, 9.778], [2.261, -7.833, 11.885], [-0.0, -3.917, 11.882], [4.52, -3.916, 11.884], [0.003, -6.554, 11.878], [4.52, -6.552, 11.885], [2.266, -2.642, 11.88], [2.266, -5.198, 11.886], [-0.002, -1.278, 11.877], [4.517, -9.106, 11.886], [3.394, -5.878, 14.006], [1.131, -1.956, 13.971], [5.657, -9.787, 13.974], [1.162, -4.545, 13.976], [5.68, -4.543, 13.975], [3.42, -8.468, 14.004], [1.107, -7.201, 13.976], [5.623, -7.202, 13.977], [3.366, -3.27, 13.991], [1.12, -5.868, 16.004], [5.669, -5.87, 16.005], [3.395, -9.798, 16.078], [3.403, -7.213, 16.17], [1.064, -3.265, 16.097], [5.72, -11.106, 16.112], [5.685, -8.466, 16.132], [3.407, -4.534, 16.115], [1.111, -0.63, 16.12], [8.856, -18.859, 18.355], [10.19, -21.416, 18.689], [11.55, -16.167, 18.31], [6.276, -17.631, 18.314], [11.722, -18.982, 18.385], [7.329, -13.521, 18.326], [8.693, -16.053, 18.283], [7.577, -19.19, 20.792], [8.521, -14.206, 20.856], [9.531, -16.945, 20.793], [11.542, -22.563, 20.845], [10.47, -19.686, 20.875], [12.444, -17.495, 20.768], [6.614, -16.366, 20.78], [5.973, -11.912, 23.182], [6.942, -14.709, 23.182], [7.911, -17.506, 23.182], [9.849, -15.269, 23.182], [8.88, -20.304, 23.182], [10.818, -18.066, 23.182], [11.787, -20.863, 23.182], [9.203, -18.625, 25.55], [10.172, -21.422, 25.55], [11.141, -16.388, 25.55], [6.296, -18.066, 25.55], [12.11, -19.185, 25.55], [7.265, -13.031, 25.55], [8.234, -15.828, 25.55]]}, "structure_relaxed_by_DFT": {"cell_angstrom": [[0.0, -7.832, 0.0], [6.783, -3.916, 0.0], [0.0, 0.0, 31.049]], "elements": ["V", "V", "V", "Si", "Si", "Si", "Si", "Si", "Si", "V", "V", "V", "Si", "Si", "Si", "Si", "Si", "Si", "V", "V", "V", "Si", "Si", "Si", "Si", "Si", "Si", "V", "V", "V", "Si", "Si", "Si", "Si", "Si", "Si", "V", "V", "V", "Si", "Si", "Si", "Si", "Si", "Si", "V", "V", "V", "Si", "Si", "Si", "Si", "Si", "Si", "Au", "Au", "Au", "Au", "Au", "Au", "Au", "Au", "Au", "Au", "Au", "Au", "Au", "Au", "Au", "Au", "Au", "Au", "Au", "Au", "Au", "Au", "Au", "Au", "Au", "Au", "Au", "Au"], "positions_angstrom": [[2.263, -7.831, 5.642], [0.002, -3.915, 5.642], [4.524, -3.915, 5.642], [6.766, -10.419, 5.501], [4.505, -6.503, 5.501], [2.244, -2.587, 5.501], [2.283, -5.244, 5.5], [0.022, -1.327, 5.5], [4.544, -9.16, 5.5], [3.393, -5.874, 7.688], [1.132, -1.958, 7.688], [5.654, -9.79, 7.688], [1.168, -4.554, 7.658], [5.69, -4.554, 7.658], [3.429, -8.47, 7.658], [1.096, -7.194, 7.658], [5.618, -7.194, 7.658], [3.357, -3.278, 7.658], [1.13, -5.874, 9.778], [5.652, -5.874, 9.778], [3.391, -1.958, 9.778], [3.417, -7.194, 9.778], [1.156, -3.278, 9.778], [5.678, -3.278, 9.778], [5.627, -8.47, 9.778], [3.366, -4.554, 9.778], [1.105, -0.638, 9.778], [2.264, -7.836, 11.888], [0.001, -3.918, 11.883], [4.52, -3.916, 11.89], [0.0, -6.554, 11.885], [4.521, -6.556, 11.887], [2.267, -2.644, 11.888], [2.263, -5.197, 11.886], [-0.003, -1.279, 11.884], [4.517, -9.109, 11.892], [3.392, -5.883, 14.014], [1.126, -1.962, 13.983], [5.656, -9.789, 13.994], [1.17, -4.55, 13.982], [5.678, -4.552, 13.985], [3.419, -8.494, 14.028], [1.11, -7.197, 13.982], [5.609, -7.206, 13.987], [3.362, -3.262, 14.022], [1.107, -5.864, 16.024], [5.686, -5.877, 16.025], [3.384, -9.812, 16.183], [3.415, -7.196, 16.161], [1.01, -3.266, 16.093], [5.752, -11.108, 16.131], [5.688, -8.467, 16.15], [3.422, -4.579, 16.106], [1.103, -0.629, 16.124], [8.88, -18.828, 18.334], [10.198, -21.396, 18.753], [11.559, -16.151, 18.29], [6.285, -17.618, 18.321], [11.73, -18.971, 18.388], [7.348, -13.485, 18.339], [8.712, -16.014, 18.225], [7.578, -19.194, 20.729], [8.489, -14.221, 20.822], [9.512, -16.918, 20.736], [11.549, -22.591, 20.814], [10.454, -19.64, 20.85], [12.434, -17.496, 20.727], [6.583, -16.365, 20.751], [5.972, -11.899, 23.086], [6.941, -14.696, 23.086], [7.91, -17.494, 23.086], [9.848, -15.256, 23.086], [8.879, -20.291, 23.086], [10.817, -18.053, 23.086], [11.786, -20.85, 23.086], [9.202, -18.613, 25.453], [10.171, -21.41, 25.453], [11.14, -16.375, 25.453], [6.295, -18.053, 25.453], [12.109, -19.172, 25.453], [7.264, -13.018, 25.453], [8.233, -15.815, 25.453]]}, "work_of_adhesion_is_capped": "The calculated work to part is larger than the metal's own work of cohesion, so the work of adhesion is the latter. The work to part is the interface's, and a margin of under about 0.1 J/m² doesn't settle which would break first.", "run_times": ["search of a film's placings with PET-MAD, 2 runs (82 atoms): 54 to 73 s each on 16 vCPUs (AMD EPYC).", "r²SCAN+rVV10 relaxation of a slab, 5 runs (28 to 82 atoms): 49 to 313 s each on 16 vCPUs (AMD EPYC, Intel Xeon)."]}